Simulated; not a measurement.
{"formula": "Ba7As4O", "space_group": "C2/m", "property": "orbital make-up of the electronic states", "method": {"name": "r²SCAN+rVV10, with Löwdin's projections of the states", "program": "our DFT code", "known_error": "In our tests on 61 crystals, our DFT code and VASP agreed within 0.05 eV on a centre and 1 point on a share nine times in ten, but another choice of orbitals often changes a share by 10 to 60% of itself, and typically moves a centre by 0.1 eV, or by 0.3 for an early metal's d and 0.7 for a metal's p."}, "notes": ["Our DFT code projects the states on free atoms' orbitals, made orthogonal by Löwdin's method, and our own script averages over energy, so counts and shares are approximate.", "A shell's centre is the mean energy of the middle 80% of its filled states, over all its element's atoms, and its marks are the means around their 10% and 90% points. Its count includes its share of the bonds, so a formally empty shell has one too.", "What a shell has below the lowest energy that is counted, as in the 2s bands of N, O and F, is left out, so its count can be short.", "Energies are from the valence-band top, and states are counted down to −12 eV, or −17 for Ba 5p and As 4s. A shell may have gaps between its marks, so its centre is a mean and needn't be a level. Weight in a distant band can pull a mark far out, and the centre too.", "The shares of the highest filled and the lowest empty state are means over any states that are degenerate with them. Those within 0.3 eV can differ, since a flatter band nearby can outweigh that state.", "The rest of the states lies in shells that aren't named, such as most elements' outer s, or in no orbital, as between the atoms. Most metals' empty p shells aren't projected on, so their neighbours' counts and shares take in part of that weight.", "The empty d shell of Ba is projected on for the shares, and not for the counts.", "The d shell of Ba is wide enough to take in part of the neighbours' states, so its weight in the filled states can be too high.", "These states are calculated without spin–orbit coupling, which would split Ba 5p.", "The remaining notes are on the crystal's structure and ground state.", "The gap in r²SCAN+rVV10 is typically 20 to 30% too narrow, by our tests."], "values": {"filled_shells": {"Ba 5p": {"electrons_per_atom": 5.9, "centre_eV": -13.05, "lower_mark_eV": -13.5, "upper_mark_eV": -12.3}, "As 4s": {"electrons_per_atom": 1.8, "centre_eV": -8.7, "lower_mark_eV": -9.7, "upper_mark_eV": -8.5}, "As 4p": {"electrons_per_atom": 4.9, "centre_eV": -0.75, "lower_mark_eV": -1.4, "upper_mark_eV": -0.2}, "O 2p": {"electrons_per_atom": 5.3, "centre_eV": -2.17, "lower_mark_eV": -2.6, "upper_mark_eV": -1.6}}, "shares_within_0.3_eV_of_the_valence_band_top_percent": {"As 4p": 73, "Ba 5d": 19, "O 2p": 1, "the rest": 6}, "shares_within_0.3_eV_of_the_conduction_band_bottom_percent": {"Ba 5d": 84, "As 4p": 4, "O 2p": 2, "As 4s": 1, "the rest": 9}, "shares_of_the_highest_filled_state_percent": {"As 4p": 79, "Ba 5d": 15, "the rest": 5}, "shares_of_the_lowest_empty_state_percent": {"Ba 5d": 90, "As 4p": 2, "the rest": 7}}, "structure": {"cell": {"a": 16.966, "b": 5.483, "c": 11.745, "beta": 127.55}, "sites": [["Ba", "2a", 0, 0, 0], ["Ba", "4i", 0.1405, 0, 0.5364], ["Ba", "4i", 0.2915, 0, 0.1394], ["Ba", "4i", 0.4256, 0, 0.7462], ["As", "4i", 0.0813, 0, 0.7848], ["As", "4i", 0.2242, 0, 0.3372], ["O", "2b", 0, 0.5, 0]], "relaxed_in": "r²SCAN+rVV10", "starting_structure": "a calculated one from the Alexandria database"}, "ground_state": {"method": "r²SCAN+rVV10", "program": "our DFT code", "energy_above_hull_meV_per_atom": 72, "magnetic_order": "none"}, "notes_on_the_results": {"notes": ["The highest energy at which Ba 5p holds most of the states is −12.08 eV, and the next band begins 2.90 eV above that."]}, "run_times": {"this_property": ["Our DFT code, r²SCAN+rVV10 single point with density of states, 2 runs (12 atoms, 5×5×5 k-mesh, 11×11×11 k-mesh for the density of states): 88 to 97 s each on 16 vCPUs (AMD EPYC).", "Of these, the runs added for the analysis of the shells (methods run: r²SCAN+rVV10) used 23 vCPU-minutes.", "Of these, the runs added for the analysis of the band edges (methods run: r²SCAN+rVV10) used 26 vCPU-minutes.", "A calculation may also rest on runs that weren't added for it."]}}